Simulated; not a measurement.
{"molecule": "PhNMe2", "what": "The cross section and rate for the ionisation of N,N-dimethylaniline by electrons, with its polarisability, in the gas", "formula": "C8H11N", "smiles": "CN(C)c1ccccc1", "about": "Each species is calculated as one molecule in vacuum, in its lowest form found. Molecules are chosen to fill series, and some have never been made.", "series": ["The ions of the benzenes PhX, in the gas"], "method": {"structure": "The lowest form found of the neutral, a singlet, from starts that the learned potential OrbMol-v2 proposed. It was relaxed in ωB97X-D3(BJ), in PySCF.", "cross_section": "The binary-encounter-Bethe (BEB) model of Kim and Rudd (Phys. Rev. A 50, 3954), a formula with no fitted constant, on the binding and kinetic energies of Hartree–Fock orbitals from PySCF 2.15.1. Those are in def2-TZVP. The level with the largest share (95%) of the orbital that ωB97X-D3(BJ)'s ion lacks is moved to ωB97M-V's vertical ionisation energy, as is any that lies above that, and the others keep Hartree–Fock's energies, which are often too deep. The rates depend strongly on those levels, so they're rougher than the peak. It's the total over all the ions that a collision gives, but leaves out excitation followed by autoionisation. Orbitals of like energies are listed together.", "on_G₀W₀'s_levels": "The same sum, on ωB97X-D3(BJ)'s orbitals in that basis, with their binding energies from PySCF's G₀W₀ (density-fitted, by analytic continuation), and with no level moved. Each estimates a band of the photoelectron spectrum, without spin–orbit coupling, though beyond about 20 eV a real band often breaks up into satellites. Levels that DFT puts deeper than 40 eV only keep DFT's energies, and are marked so. A level's make-up is Löwdin's, in the free atoms' orbitals.", "dipole_and_polarisability": "ωB97M-V without its VV10 term, in PySCF, with all electrons in x2c-TZVPPall and diffuse functions. The polarisability is the electronic part alone, from the dipole in small static fields."}, "checks_against_measurements": ["On 13 measured peak cross sections of main-group molecules (etchants, CO2 and halides of Si, Ga, Ge and Sn), BEB on Hartree–Fock's levels is off by a mean of 1.54 Å² (20.6%), and it misses the limits that were set beforehand (20% in values, 50% in their differences, and 85% of those with the right sign). Its mean signed error is -9.8%, and its largest is 3.71 Å². Its differences between related molecules are 38% off, and 10 of the 11 that are clearly not zero have the right sign. On those 13, BEB on G₀W₀'s levels is off by 22.7%, and misses the limits too. On 7 more (alcohols, oxides of nitrogen and C2H2), which are too few to judge, the two are off by 12.5% and 20.6%, or 16.1% and 19.5% with a rough value for SiMe4.", "The rates, and the cross sections away from the peak, aren't checked.", "On 240 measured photoelectron bands up to 20 eV, of 50 small closed-shell molecules with no metal (matched in order), G₀W₀ is off by a mean of 0.24 eV (1.6%) and at most 1.0 eV, which passes the limit of 3% that was set beforehand. On 58 measured first bands of closed shells, many with heavy atoms, G₀W₀ is off by a mean of 0.15 eV (1.3%) and at most 0.5 eV, which passes the limit of 3% that was set beforehand. Radicals' aren't checked.", "On 16 measured polarisabilities (of hydrides, halides, three metallocenes and OsO4), ωB97M-V is off by a mean of 0.31 Å³ (3.6%), which passes the limit of 6% that was set beforehand, as do its trends. Its mean signed error is -2.2%, and its largest is 0.93 Å³. Its differences between related molecules are 11% off, and 23 of the 23 that are clearly not zero have the right sign."], "doubts": ["Some of these results are doubtful; see the notes after them."], "vertical_ionisation_energy_eV": {"ωB97M-V": 7.31, "PBE0-D3(BJ)": 7.19, "r²SCAN-D4": 7.11, "B2GP-PLYP-D3(BJ)": 7.38, "CCSD(T)": 7.38}, "Hartree–Fock_orbitals_[binding_eV,kinetic_eV,electrons]": [[7.6, 35.1, 2, "moved to the ionisation energy"], [9.0, 28.0, 2], [11.0, 35.2, 2], [12.9, 38.5, 2], [13.5, 29.6, 2], [13.7, 34.8, 2], [14.3, 31.7, 2], [14.8, 33.8, 2], [15.1, 28.4, 2], [15.6, 39.4, 2], [15.8, 32.1, 2], [16.7, 31.2, 2], [17.3, 28.4, 2], [17.6, 35.8, 4], [19.2, 28.5, 2], [21.2, 39.7, 2], [22.1, 38.8, 2], [24.1, 40.1, 2], [26.3, 38.1, 2], [27.4, 41.7, 4], [30.7, 40.1, 2], [34.2, 47.4, 2], [305.8, 435.9, 16], [423.6, 601.8, 2]], "BEB_cross_section_Å²": {"8 eV": 0.178, "10 eV": 0.893, "12 eV": 1.83, "15 eV": 3.49, "20 eV": 7.45, "30 eV": 13.7, "50 eV": 19.1, "70 eV": 20.3, "100 eV": 19.7, "200 eV": 15.7, "500 eV": 9.2, "1000 eV": 5.57}, "its_peak": {"eV": 74, "Å²": 20.3}, "BEB_rate_coefficient_for_Maxwellian_electrons_m³_per_s": {"kT = 2 eV": {"value": 1e-15, "with_the_methods'_highest_and_lowest_ionisation_energies": [1e-15, 1.1e-15]}, "kT = 3 eV": {"value": 5.9e-15, "with_the_methods'_highest_and_lowest_ionisation_energies": [5.8e-15, 6.3e-15]}, "kT = 5 eV": {"value": 3.1e-14, "with_the_methods'_highest_and_lowest_ionisation_energies": [3e-14, 3.2e-14]}, "kT = 10 eV": {"value": 1.4e-13, "with_the_methods'_highest_and_lowest_ionisation_energies": [1.4e-13, 1.5e-13]}}, "on_G₀W₀'s_levels": {"G₀W₀_levels_[binding_eV,kinetic_eV,electrons,make-up]": [[7.4, 39.2, 2, "55% C 2p, 35% N 2p"], [9.0, 30.0, 2, "98% C 2p"], [10.2, 34.8, 2, "61% C 2p, 26% N 2p"], [11.8, 39.1, 2, "68% C 2p, 29% H 1s"], [12.4, 26.5, 2, "89% C 2p"], [12.4, 39.7, 2, "69% C 2p, 24% H 1s"], [13.4, 32.5, 2, "60% C 2p, 35% H 1s"], [13.7, 34.9, 2, "59% C 2p, 29% H 1s"], [14.2, 30.6, 2, "62% C 2p, 32% H 1s"], [14.3, 35.8, 4, "72% C 2p"], [15.3, 32.3, 2, "53% C 2p, 33% H 1s"], [15.7, 29.7, 2, "51% C 2p, 21% N 2p"], [15.9, 33.5, 2, "48% C 2p, 27% H 1s"], [15.9, 37.4, 2, "62% C 2p"], [17.5, 29.1, 2, "56% C 2p, 22% H 1s"], [18.8, 40.3, 2, "50% C 2p, 23% C 2s"], [19.4, 39.4, 2, "50% C 2p, 31% C 2s"], [21.2, 41.4, 2, "33% C 2s, 27% C 2p"], [23.2, 41.9, 4, "52% C 2s"], [23.5, 40.3, 2, "54% C 2s, 22% C 2p"], [25.9, 40.7, 2, "65% C 2s, 20% C 2p"], [29.0, 48.2, 2, "41% N 2s, 31% C 2s"], [279.7, 435.4, 16, "99% C 1s", "DFT's"], [392.6, 601.3, 2, "100% N 1s", "DFT's"]], "BEB_cross_section_Å²": {"8 eV": 0.134, "10 eV": 0.802, "12 eV": 1.82, "15 eV": 4.08, "20 eV": 8.91, "30 eV": 16.1, "50 eV": 21.8, "70 eV": 22.9, "100 eV": 22.2, "200 eV": 17.4, "500 eV": 10.2, "1000 eV": 6.14}, "its_peak": {"eV": 72, "Å²": 22.9}, "BEB_rate_coefficient_for_Maxwellian_electrons_m³_per_s": {"kT = 2 eV": 1.1e-15, "kT = 3 eV": 6.5e-15, "kT = 5 eV": 3.5e-14, "kT = 10 eV": 1.7e-13}, "agreement": "Its first level, at 7.42 eV, is 1% above ωB97M-V's vertical ionisation energy. Its peak is 13% above that on Hartree–Fock's levels, and its rate at kT = 3 eV is 9% above theirs."}, "in_ωB97M-V": {"dipole_moment_D": 1.84, "mean_polarisability_Å³": 16.2}, "atoms_in_ωB97X-D3(BJ)_Å": "C 0.000 0.000 0.000; N 0.822 -1.190 0.078; C 0.251 -2.438 -0.386; C 2.206 -1.049 0.089; C 2.812 0.211 0.285; C 4.199 0.338 0.325; C 5.031 -0.771 0.162; C 4.441 -2.018 -0.044; C 3.056 -2.163 -0.088; H -1.058 -0.293 -0.002; H 0.159 0.650 0.876; H 0.197 0.599 -0.911; H 0.536 -2.679 -1.428; H 0.561 -3.279 0.255; H -0.844 -2.374 -0.333; H 2.201 1.104 0.412; H 4.634 1.329 0.483; H 6.118 -0.663 0.192; H 5.069 -2.904 -0.181; H 2.639 -3.155 -0.256", "notes_on_the_results": {"doubts": ["In the reference determinant of B2GP-PLYP-D3(BJ), PhNMe2⁺ at the neutral's structure is a mixture of spins (⟨S²⟩ is 0.91, against 0.75 for a pure doublet), which makes B2GP-PLYP-D3(BJ) less sure."]}, "run_times": ["ωB97X-D3(BJ) relaxations of a neutral species, with its vibrations, and its single points in four functionals and with spin–orbit coupling, and its ions at that structure, its Hartree–Fock orbitals and its dipole in small fields, in PySCF (20 atoms): 768 s on 8 vCPUs (AMD EPYC).", "ωB97X-D3(BJ) single points of a neutral and its cation, with the neutral's Hartree–Fock orbitals and G0W0 levels, in PySCF (20 atoms): 88 s on 8 vCPUs (Intel Xeon)."]}